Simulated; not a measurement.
{"series": "Ir(acac)* + O* → Ir* + CH3C(O)2CHC(CH3)O* (acac is acetylacetonate, C5H7O2), on the clean faces of conductors", "what_changes": "the face", "about": "These values are gathered from the members' own records, and the series may have further members that aren't given here. A pair of members is compared in the methods that have both. The methods disagree on it if two put it in opposite orders, each by more than any stated margin, and it's otherwise too close to tell if one is within that margin. Signs are counted likewise. A percentage is null where the mean size is within the margin. Agreement between methods doesn't show that they're right.", "quantities": [{"quantity": "the reaction's energy, in eV", "methods_and_checks": ["Plane-wave PAW DFT. rev-vdW-DF2 made the structures and vibrations, from starts that learned potentials proposed, and r²SCAN+rVV10, optB88-vdW and RPBE are single points on those structures. optB88-vdW is close kin to rev-vdW-DF2, so their agreement shows little, and RPBE has no dispersion, so it binds large fragments too weakly. A star marks what is adsorbed. Each fragment is alone in its cell on a clean face, where a film that grows is crowded and rough. Energies are electronic, with no zero-point energy unless they say so. Against 9 binding energies of H, O and small molecules on Ru, Rh and Ir, derived from measurements, the mean absolute error was 0.33 eV (29% of the mean size) in rev-vdW-DF2, 0.49 (43%) in r²SCAN+rVV10, 0.33 (29%) in optB88-vdW and 0.29 (25%) in RPBE. In rev-vdW-DF2, all of them were too strong. RPBE's error is mostly that of NH₃ and two alkanes, which it binds too weakly or not at all. In rev-vdW-DF2, 7 differences between them of over 0.2 eV (0.61 on average) were 25% off, and 100% had the right sign. So rev-vdW-DF2 missed our pass mark (0.2 eV and 25%, with differences under 50% off and 85% right in sign). Trends between faces are barely tested. No measured case had a halogen, a precursor or a large ligand, or was on Mo or a compound. In all 26 whole reactions that were checked against tabulated enthalpies (of metal halides, carbonyls and RuO₄), all four methods put the way from the gaseous precursor to the film too far uphill, by a mean 1.6 to 1.9 eV a molecule (47% to 57% of the mean size). Their spread doesn't show this error, and how it's shared among the steps is unknown."], "members": [{"member": "Ir(100)", "rev-vdW-DF2": 0.42, "r²SCAN+rVV10": 0.44, "optB88-vdW": 0.42, "RPBE": 0.52}, {"member": "Ir(111)", "rev-vdW-DF2": 0.69, "r²SCAN+rVV10": 0.72, "optB88-vdW": 0.67, "RPBE": 0.78}, {"member": "Ir(211)", "rev-vdW-DF2": 1.02, "r²SCAN+rVV10": 1.13, "optB88-vdW": 1.04, "RPBE": 1.19}], "agreement": {"margin": 0.05, "all methods but RPBE": {"on_each_member's_sign": {"agree": 3, "disagree": 0}, "on_each_pair's_order": {"agree": 3, "disagree": 0}}, "all methods": {"on_each_member's_sign": {"agree": 3, "disagree": 0}, "on_each_pair's_order": {"agree": 3, "disagree": 0}}, "r²SCAN+rVV10 against rev-vdW-DF2": {"on_each_member's_sign": {"agree": 3, "disagree": 0}, "on_each_pair's_order": {"agree": 3, "disagree": 0}, "mean_difference": 0.0533, "mean_absolute_difference_as_percent_of_the_mean_size": 7.5, "mean_absolute_difference_in_changes_between_members_as_percent_of_their_mean_size": 15.0}, "optB88-vdW against rev-vdW-DF2": {"on_each_member's_sign": {"agree": 3, "disagree": 0}, "on_each_pair's_order": {"agree": 3, "disagree": 0}, "mean_difference": 0.0, "mean_absolute_difference_as_percent_of_the_mean_size": 1.9, "mean_absolute_difference_in_changes_between_members_as_percent_of_their_mean_size": 6.7}, "RPBE against rev-vdW-DF2": {"on_each_member's_sign": {"agree": 3, "disagree": 0}, "on_each_pair's_order": {"agree": 3, "disagree": 0}, "mean_difference": 0.12, "mean_absolute_difference_as_percent_of_the_mean_size": 16.9, "mean_absolute_difference_in_changes_between_members_as_percent_of_their_mean_size": 13.3}}}, {"quantity": "the barrier, as the rise from the reactants to the highest of them, the top and the products, in eV", "methods_and_checks": ["Plane-wave PAW DFT. rev-vdW-DF2 made the structures and vibrations, from starts that learned potentials proposed, and r²SCAN+rVV10, optB88-vdW and RPBE are single points on those structures. optB88-vdW is close kin to rev-vdW-DF2, so their agreement shows little, and RPBE has no dispersion, so it binds large fragments too weakly. A star marks what is adsorbed. Each fragment is alone in its cell on a clean face, where a film that grows is crowded and rough. Energies are electronic, with no zero-point energy unless they say so. Against 15 barriers of small molecules on Ru, Rh, Ir and NiAl, derived from measurements (three are those of functionals that match molecular beams, one of them RPBE), the mean absolute error was 0.41 eV (46% of the mean size) in rev-vdW-DF2, 0.50 (55%) in r²SCAN+rVV10, 0.35 (39%) in optB88-vdW and 0.16 (18%) in RPBE. On average rev-vdW-DF2 put the 7 from the gas 0.56 eV (77%) too low, the 5 splittings on the surface 0.29 eV (31%) too low and the 3 recombinations 0.28 eV (22%) too high. In rev-vdW-DF2, 29 differences between them of over 0.2 eV (0.87 on average) were 58% off, and 86% had the right sign. So rev-vdW-DF2 missed our pass mark (0.2 eV and 25%, with differences under 50% off and 85% right in sign). RPBE met it. Trends between faces are barely tested. No measured case had a halogen, a precursor or a large ligand, or was on Mo or a silicide. In all 26 whole reactions that were checked against tabulated enthalpies (of metal halides, carbonyls and RuO₄), all four methods put the way from the gaseous precursor to the film too far uphill, by a mean 1.6 to 1.9 eV a molecule (47% to 57% of the mean size). Their spread doesn't show this error, and how it's shared among the steps is unknown."], "members": [{"member": "Ir(100)", "rev-vdW-DF2": 1.66, "r²SCAN+rVV10": 1.68, "optB88-vdW": 1.52, "RPBE": 1.63}, {"member": "Ir(111)", "rev-vdW-DF2": 1.66, "r²SCAN+rVV10": 1.87, "optB88-vdW": 1.53, "RPBE": 1.6}, {"member": "Ir(211)", "note": "On the lowest proposed path DFT couldn't converge this step's saddle, so the barrier is only an estimate, which may be too high or too low. ", "rev-vdW-DF2": 1.6, "r²SCAN+rVV10": 1.74, "optB88-vdW": 1.54, "RPBE": 1.61}], "agreement": {"margin": 0.05, "all methods but RPBE": {"on_each_member's_sign": {"agree": 3, "disagree": 0}, "on_each_pair's_order": {"agree": 0, "disagree": 1, "too_close_to_tell": 2}}, "all methods": {"on_each_member's_sign": {"agree": 3, "disagree": 0}, "on_each_pair's_order": {"agree": 0, "disagree": 1, "too_close_to_tell": 2}}, "r²SCAN+rVV10 against rev-vdW-DF2": {"on_each_member's_sign": {"agree": 3, "disagree": 0}, "on_each_pair's_order": {"agree": 1, "disagree": 1, "too_close_to_tell": 1}, "mean_difference": 0.123, "mean_absolute_difference_as_percent_of_the_mean_size": 7.5, "mean_absolute_difference_in_changes_between_members_as_percent_of_their_mean_size": null}, "optB88-vdW against rev-vdW-DF2": {"on_each_member's_sign": {"agree": 3, "disagree": 0}, "on_each_pair's_order": {"agree": 0, "disagree": 0, "too_close_to_tell": 3}, "mean_difference": -0.11, "mean_absolute_difference_as_percent_of_the_mean_size": 6.7, "mean_absolute_difference_in_changes_between_members_as_percent_of_their_mean_size": null}, "RPBE against rev-vdW-DF2": {"on_each_member's_sign": {"agree": 3, "disagree": 0}, "on_each_pair's_order": {"agree": 0, "disagree": 0, "too_close_to_tell": 3}, "mean_difference": -0.0267, "mean_absolute_difference_as_percent_of_the_mean_size": 2.0, "mean_absolute_difference_in_changes_between_members_as_percent_of_their_mean_size": null}}}]}